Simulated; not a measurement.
{"formula": "SrMgB2O5", "space_group": "P2_1/c", "property": "Seebeck coefficient against doping and temperature", "of": {"carriers": "electrons"}, "method": {"name": "Boltzmann equation at a constant relaxation time, on r²SCAN's bands with spin–orbit coupling", "program": "The DFT code and BoltzTraP2 26.3.1", "known_error": "In our only tests with gaps over 1 eV in r²SCAN, on three oxides and TiCoSb, whose gaps reach 2.2 eV, it fell short of all 14 measured coefficients, typically by a third. Our checks add no k-points between the lines that a note describes, so a value can occasionally be off by several times what they show, above all where many bands cross near an edge, as in a supercell."}, "notes": ["Each mass is that of one parabolic band with as many electrons and the same conductivity or Seebeck coefficient.", "The values without an axis are for grains of all orientations side by side. In so low a symmetry the axes are the conductivity's principal ones, which are found anew at each doping and temperature.", "While one sign of carrier conducts, the coefficient depends on how the relaxation time changes with energy, and not on its length. The second set of values has scattering in proportion to the density of states, which in doped crystals missed measurements by more, nearly always falling short, and sometimes had the wrong sign.", "The highest power factor is sought among the dopings of 10¹⁷ to 10²¹ per cm³ that give the coefficient the carriers' own sign, and leave the Fermi level within 0.5 eV of the gap.", "Doping only moves the Fermi level in the static crystal's bands, which is crude at 10²¹ per cm³. Phonon drag and polarons are left out, and whether the crystal can be so doped or so heated isn't calculated.", "The remaining notes are on the crystal's structure and ground state.", "The gap in r²SCAN is typically 20 to 30% too narrow, by our tests."], "values": {"net_doping_per_cm3": [1e+18, 1e+19, 1e+20, 1e+21], "seebeck_coefficient_microvolt_per_K": {"300 K": [-405, -214, null, null], "600 K": [-495, -300, -125, null], "900 K": [-549, -352, -167, null]}, "seebeck_coefficient_with_scattering_by_density_of_states_microvolt_per_K": {"300 K": [-360, -173, null, null], "600 K": [-448, -254, null, null], "900 K": [-499, -303, -124, null]}, "seebeck_coefficient_by_axis_microvolt_per_K": {"best conducting": {"300 K": [-406, -215, null, null], "600 K": [-496, -301, null, null], "900 K": [-551, null, null, null]}, "second": {"300 K": [-405, -214, null, null], "600 K": [-495, null, null, null], "900 K": [null, null, null, null]}, "third": {"300 K": [-405, -214, null, null], "600 K": [null, null, null, null], "900 K": [null, null, null, null]}}, "conductivity_over_relaxation_time_1e18_per_ohm_m_s": {"300 K": [0.056, 0.56, null, null], "600 K": [0.055, 0.54, null, null], "900 K": [null, null, null, null]}, "conductivity_over_relaxation_time_by_axis_1e18_per_ohm_m_s": {"best conducting": {"300 K": [0.071, 0.71, 6.9, null], "600 K": [0.069, 0.69, null, null], "900 K": [0.068, null, null, null]}, "second": {"300 K": [0.052, 0.51, null, null], "600 K": [0.05, null, null, null], "900 K": [null, null, null, null]}, "third": {"300 K": [0.046, 0.45, null, null], "600 K": [null, null, null, null], "900 K": [null, null, null, null]}}, "fermi_level_above_the_conduction_band_bottom_eV": {"300 K": [-0.06, 0.01, 0.15, null], "600 K": [-0.17, -0.04, 0.13, null], "900 K": [-0.3, -0.12, 0.11, null]}, "conductivity_mass_in_electron_masses": {"300 K": [0.5, 0.51, null, null], "600 K": [0.52, 0.52, null, null], "900 K": [null, null, null, null]}, "seebeck_mass_in_electron_masses": {"300 K": [0.5, 0.5, null, null], "600 K": [0.51, 0.51, 0.51, null], "900 K": [0.51, 0.51, 0.52, null]}, "highest_power_factor_over_relaxation_time_1e10_W_per_m_K2_s": {"300 K": null, "600 K": null, "900 K": null}, "doping_at_that_power_factor_per_cm3": {"300 K": null, "600 K": null, "900 K": null}, "seebeck_coefficient_at_that_power_factor_microvolt_per_K": {"300 K": null, "600 K": null, "900 K": null}, "gap_of_these_bands_eV": 5.52}, "structure": {"cell": {"a": 6.466, "b": 5.333, "c": 12.036, "beta": 102.59}, "sites": [["Sr", "4e", 0.1852, 0.1097, 0.1905], ["Mg", "4e", 0.347, 0.5857, 0.3945], ["B", "4e", 0.183, 0.0904, 0.4325], ["B", "4e", 0.3558, 0.6334, 0.1172], ["O", "4e", 0.1281, 0.1817, 0.8845], ["O", "4e", 0.1514, 0.6226, 0.8699], ["O", "4e", 0.2849, 0.082, 0.5493], ["O", "4e", 0.3774, 0.6036, 0.2303], ["O", "4e", 0.3978, 0.6493, 0.5666]], "relaxed_in": "r²SCAN", "starting_structure": "a calculated one from the Materials Project"}, "ground_state": {"method": "r²SCAN", "program": "dft", "energy_above_hull_meV_per_atom": 0, "magnetic_order": "none"}, "notes_on_the_results": {"notes": ["The bands have a gap of 5.52 eV, against a gap of 5.52 eV without spin–orbit coupling.", "Within 0.3 eV of their bottom, the conduction bands have minima at Γ (one valley).", "The sums count the calculated bands' states within 1.2 eV of the band edges, with BoltzTraP2's limit on the Fermi function's argument (fd._FD_XMAX) set to 60. For the second set, our script finds the mean squared velocity at each energy in bins of 0.005 meV, on up to eight randomly shifted k-meshes.", "BoltzTraP2 interpolated the bands from 1,208 k-points that symmetry leaves distinct, and misses further points near the edges by about 1 meV. The crystal's lattice planes lie up to 11.7 Å apart, so each k-point near a band edge was put on a line of 16 across the zone, at right angles to those planes. As a check, the sums were repeated with lines of half as many, and with a Fourier series that is smoother from one line to the next, each time with other random shifts. That changes the given tables of Seebeck coefficients and conductivities by 5% or less, with a coefficient's size taken as at least 86 μV/K and at most 500. Any that it changes by over 5%, or doesn't give, is null, as is an axis's coefficient wherever its conductivity is. So is any mass or power factor that rests on one, or itself changes by over 10%, or whose best doping isn't settled.", "A Seebeck coefficient is also null where the Fermi level would lie over 0.5 eV beyond the gap, which wasn't calculated."]}, "run_times": {"this_property": ["r²SCAN+SOC single point with band energies, 3 runs (36 atoms, 24 k-points): from 55 s (bands at 33 k-points) to 89 s (bands at 77 k-points) on 16 vCPUs (AMD EPYC), summing to 3.4 min.", "r²SCAN+SOC single point with band energies, 6 runs (36 atoms, 24 k-points): from 3.0 min to 5.2 min (both of those: bands at 180 k-points) on 16 vCPUs (Intel Xeon), summing to 22 min.", "BoltzTraP2, band interpolation and Boltzmann transport, 3 runs (36 atoms, 21 bands): from 29 s (608 irreducible k-points) to 41 s (1,208 irreducible k-points) on 4 vCPUs (AMD EPYC), summing to 1.8 min.", "BoltzTraP2, band interpolation and search for valleys (36 atoms, 21 bands, 130 irreducible k-points): 2 s on 4 vCPUs (AMD EPYC).", "Together these used 6.8 vCPU-hours."]}}